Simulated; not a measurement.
{"formula": "K3TmF6", "space_group": "P2_1/c", "property": "Bader charges", "method": {"name": "r²SCAN, with Bader's analysis of the density", "program": "our DFT code", "known_error": "In our tests on ten compounds of lanthanides with 4f in the core, our DFT code's charge on the lanthanide was 0.03 to 0.08 e higher than VASP's, and no other element's differed by more."}, "notes": ["A Bader charge is not an oxidation state: in a salt it's usually smaller, and in an alloy it also counts how the atoms share the space.", "Our own script averages the atoms' charges, and gives any maximum of the density on a bond between two like atoms of a non-metal or metalloid to those atoms.", "The remaining notes are on the crystal's structure and ground state.", "Tm is calculated as trivalent, with its 4f electrons held in the core, so their moment and levels are left out. Its PAW file is pslibrary's, regenerated with an added f projector that was set by agreement with VASP.", "Tm's empty 4f level may really lie below the conduction band, and narrow the gap.", "The gap in r²SCAN is usually too narrow, unless a real 4f level lies inside it."], "values": {"mean_charges_e": {"K": 0.9, "Tm": 2.33, "F": -0.84}, "mean_basin_volumes_Å3": {"K": 19.9, "Tm": 12.1, "F": 18.1}}, "structure": {"cell": {"a": 6.247, "b": 6.523, "c": 10.766, "beta": 124.36}, "sites": [["K", "2a", 0, 0, 0], ["K", "4e", 0.2246, 0.0552, 0.7441], ["Tm", "2d", 0.5, 0, 0.5], ["F", "4e", 0.1756, 0.1777, 0.4506], ["F", "4e", 0.2561, 0.7351, 0.4258], ["F", "4e", 0.3945, 0.0594, 0.2776]], "relaxed_in": "r²SCAN", "starting_structure": "a calculated one from the Materials Project"}, "ground_state": {"method": "r²SCAN", "program": "our DFT code", "energy_above_hull_meV_per_atom": 15, "magnetic_order_without_4f_moments": "none"}, "run_times": {"this_property": ["Our DFT code, r²SCAN single point with Bader charges (20 atoms, 96 k-points): 21 s on 16 vCPUs (Intel Xeon)."]}}